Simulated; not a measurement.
{"material": "amorphous Hf₀.₈Ca₀.₂O₁.₈ on GaN", "family": "amorphous insulators on GaN and silicon carbide", "design": {"channel": "GaN", "host": "Hf", "guest": "Ca", "share": 0.2, "nitrogen": 0}, "what": "one periodic stack of amorphous Hf₀.₈Ca₀.₂O₁.₈ and GaN(0001), with two interfaces", "formula": "Ca8Ga120Hf32H18N120O81", "method": "Quenched from the melt with the learned potential PET-MAD, and partly relaxed in r²SCAN with the channel's inner planes held. The barriers use this stack's line-up, HSE06 edges for the channel, and dielectric-dependent PBE0 edges for the vibrating glass. The channel is two mirrored halves, whose backs are capped with hydrogen and face each other across a gap.", "check_against_measurements": {"summary": "Barriers for holes were compared with 18 photoemission values from three groups, mostly of simple oxides on GaN. A change of insulator within one group's values was 0.63 eV off, against 1.03 eV for predicting no change, but among the metal oxides alone it was hardly better than predicting no change. Barriers for electrons failed the same check (1.6 eV off, no better than no change), and oxynitrides, the interface's own dipole and the other properties are unchecked.", "properties": {"barrier for holes": {"bar": "missed, with an error in a change of 0.63 eV, where 0.5 was allowed and predicting no change gives 1.03", "least_change_taken_as_resolved": "0.65 eV"}}, "failed": {"barrier for electrons": "an error in a change of 1.63 eV, against a bar of 0.50 and 1.60 for predicting no change"}}, "caveats": ["The hybrid's gaps of these glasses can miss those of real films by about 2 eV either way. Silica's is 9.9 eV against a measured 8.9 (Afanas'ev and Stesmans, 2000), and MgO's barriers on GaN are 2.3 eV for holes and 0.1 for electrons, against a measured 1.2 and 2.8 (Supardan and colleagues, 2019)."], "caution": "Some of these results are doubtful; see the notes after them.", "against_photoemission": "This very pair wasn't compared. In the check's HfO₂ on GaN, the barrier for holes is 0.31 eV above the median of 2 series of measurements (whose values span 1.3 eV). This design may miss by another amount.", "quench_ps": 14.1, "barriers_ev": {"electrons": 2.487, "holes": 0.596}, "r2scan_gap_at_one_k_point_ev": 2.022, "largest_force_left_ev_angstrom": 0.062, "structure_from_learned_potential": {"lattice_angstrom": [[9.567, 5.524, 0.0], [-9.567, 5.524, 0.0], [0.0, 0.0, 46.825]], "sites_fractional": [["Ga", 0.0047, 0.5017, 0.5987], ["Ga", 0.1651, 0.8337, 0.5977], ["Ga", 0.9959, 0.0025, 0.6004], ["Ga", 0.1683, 0.3325, 0.5996], ["Ga", 0.3337, 0.6658, 0.5989], ["Ga", 0.3337, 0.1649, 0.5983], ["Ga", 0.4993, 0.4991, 0.5982], ["Ga", 0.6644, 0.8327, 0.5997], ["Ga", 0.4972, 0.9944, 0.5997], ["Ga", 0.6646, 0.3328, 0.5992], ["Ga", 0.8358, 0.6679, 0.5973], ["Ga", 0.8323, 0.175, 0.6003], ["N", 0.1679, 0.6686, 0.5853], ["N", 0.3334, 0.9986, 0.5851], ["N", 0.1654, 0.1643, 0.5863], ["N", 0.3338, 0.4993, 0.5852], ["N", 0.4997, 0.8312, 0.5851], ["N", 0.4994, 0.3328, 0.585], ["N", 0.6672, 0.6674, 0.5854], ["N", 0.83, 0.0037, 0.5871], ["N", 0.6615, 0.1646, 0.5861], ["N", 0.835, 0.499, 0.5859], ["N", 0.9998, 0.8379, 0.5851], ["N", 0.0022, 0.3343, 0.5853], ["Ga", 0.167, 0.6668, 0.5435], ["Ga", 0.3339, 0.9999, 0.5435], ["Ga", 0.1663, 0.1663, 0.5441], ["Ga", 0.3333, 0.4998, 0.5437], ["Ga", 0.5001, 0.8331, 0.5437], ["Ga", 0.5002, 0.3333, 0.5435], ["Ga", 0.6664, 0.667, 0.5436], ["Ga", 0.8328, 0.0007, 0.5445], ["Ga", 0.6659, 0.166, 0.5441], ["Ga", 0.8336, 0.4995, 0.5437], ["Ga", 0.0002, 0.8346, 0.5435], ["Ga", 0.0003, 0.3332, 0.5438], ["N", 0.0, 0.5, 0.5301], ["N", 0.1667, 0.8333, 0.5301], ["N", 0.0, 0.0, 0.5301], ["N", 0.1667, 0.3333, 0.5301], ["N", 0.3333, 0.6667, 0.5301], ["N", 0.3333, 0.1667, 0.5301], ["N", 0.5, 0.5, 0.5301], ["N", 0.6667, 0.8333, 0.5301], ["N", 0.5, 0.0, 0.5301], ["N", 0.6667, 0.3333, 0.5301], ["N", 0.8333, 0.6667, 0.5301], ["N", 0.8333, 0.1667, 0.5301], ["Ga", 0.0, 0.5, 0.4883], ["Ga", 0.1667, 0.8333, 0.4883], ["Ga", 0.0, 0.0, 0.4883], ["Ga", 0.1667, 0.3333, 0.4883], ["Ga", 0.3333, 0.6667, 0.4883], ["Ga", 0.3333, 0.1667, 0.4883], ["Ga", 0.5, 0.5, 0.4883], ["Ga", 0.6667, 0.8333, 0.4883], ["Ga", 0.5, 0.0, 0.4883], ["Ga", 0.6667, 0.3333, 0.4883], ["Ga", 0.8333, 0.6667, 0.4883], ["Ga", 0.8333, 0.1667, 0.4883], ["N", 0.1667, 0.6667, 0.4746], ["N", 0.3333, 1.0, 0.4746], ["N", 0.1667, 0.1667, 0.4746], ["N", 0.3333, 0.5, 0.4746], ["N", 0.5, 0.8333, 0.4746], ["N", 0.5, 0.3333, 0.4746], ["N", 0.6667, 0.6667, 0.4746], ["N", 0.8333, 1.0, 0.4746], ["N", 0.6667, 0.1667, 0.4746], ["N", 0.8333, 0.5, 0.4746], ["N", 0.0, 0.8333, 0.4746], ["N", 1.0, 0.3333, 0.4746], ["Ga", 0.1667, 0.6667, 0.4328], ["Ga", 0.3333, 1.0, 0.4328], ["Ga", 0.1667, 0.1667, 0.4328], ["Ga", 0.3333, 0.5, 0.4328], ["Ga", 0.5, 0.8333, 0.4328], ["Ga", 0.5, 0.3333, 0.4328], ["Ga", 0.6667, 0.6667, 0.4328], ["Ga", 0.8333, 1.0, 0.4328], ["Ga", 0.6667, 0.1667, 0.4328], ["Ga", 0.8333, 0.5, 0.4328], ["Ga", 0.0, 0.8333, 0.4328], ["Ga", 1.0, 0.3333, 0.4328], ["N", 0.0, 0.5, 0.4191], ["N", 0.1667, 0.8333, 0.4191], ["N", 0.0, 0.0, 0.4191], ["N", 0.1667, 0.3333, 0.4191], ["N", 0.3333, 0.6667, 0.4191], ["N", 0.3333, 0.1667, 0.4191], ["N", 0.5, 0.5, 0.4191], ["N", 0.6667, 0.8333, 0.4191], ["N", 0.5, 0.0, 0.4191], ["N", 0.6667, 0.3333, 0.4191], ["N", 0.8333, 0.6667, 0.4191], ["N", 0.8333, 0.1667, 0.4191], ["Ga", 0.0, 0.5, 0.3773], ["Ga", 0.1667, 0.8333, 0.3773], ["Ga", 0.0, 0.0, 0.3773], ["Ga", 0.1667, 0.3333, 0.3773], ["Ga", 0.3333, 0.6667, 0.3773], ["Ga", 0.3333, 0.1667, 0.3773], ["Ga", 0.5, 0.5, 0.3773], ["Ga", 0.6667, 0.8333, 0.3773], ["Ga", 0.5, 0.0, 0.3773], ["Ga", 0.6667, 0.3333, 0.3773], ["Ga", 0.8333, 0.6667, 0.3773], ["Ga", 0.8333, 0.1667, 0.3773], ["N", 0.1667, 0.6667, 0.3637], ["N", 0.3333, 1.0, 0.3637], ["N", 0.1667, 0.1667, 0.3637], ["N", 0.3333, 0.5, 0.3637], ["N", 0.5, 0.8333, 0.3637], ["N", 0.5, 0.3333, 0.3637], ["N", 0.6667, 0.6667, 0.3637], ["N", 0.8333, 1.0, 0.3637], ["N", 0.6667, 0.1667, 0.3637], ["N", 0.8333, 0.5, 0.3637], ["N", 0.0, 0.8333, 0.3637], ["N", 1.0, 0.3333, 0.3637], ["H", 0.3333, 1.0, 0.3419], ["H", 0.1667, 0.1667, 0.3419], ["H", 0.3333, 0.5, 0.3419], ["H", 0.5, 0.8333, 0.3419], ["H", 0.6667, 0.6667, 0.3419], ["H", 0.6667, 0.1667, 0.3419], ["H", 0.8333, 0.5, 0.3419], ["H", 0.0, 0.8333, 0.3419], ["H", 1.0, 0.3333, 0.3419], ["Ga", 0.9981, 0.4984, 0.0002], ["Ga", 0.1623, 0.8316, 0.9997], ["Ga", 0.0007, 0.9991, 1.0], ["Ga", 0.1624, 0.3294, 0.9987], ["Ga", 0.3345, 0.6722, 0.0], ["Ga", 0.3294, 0.1683, 0.0019], ["Ga", 0.4984, 0.4996, 0.0073], ["Ga", 0.6654, 0.8385, 0.0002], ["Ga", 0.4984, 0.0001, 0.0006], ["Ga", 0.6629, 0.3291, 0.0005], ["Ga", 0.8332, 0.6657, 0.9992], ["Ga", 0.8334, 0.1679, 0.0004], ["N", 0.1647, 0.6657, 0.0138], ["N", 0.3295, 0.9993, 0.0135], ["N", 0.1628, 0.1658, 0.0145], ["N", 0.3303, 0.5004, 0.0126], ["N", 0.4994, 0.8347, 0.0147], ["N", 0.4982, 0.3334, 0.0153], ["N", 0.6661, 0.669, 0.0129], ["N", 0.835, 0.0009, 0.0137], ["N", 0.6662, 0.165, 0.0142], ["N", 0.8305, 0.4982, 0.0131], ["N", 0.9967, 0.8318, 0.0139], ["N", 0.0001, 0.3342, 0.014], ["Ga", 0.1661, 0.6666, 0.0553], ["Ga", 0.3326, 0.9991, 0.0554], ["Ga", 0.1656, 0.1664, 0.0557], ["Ga", 0.3307, 0.4999, 0.0558], ["Ga", 0.5001, 0.8337, 0.0558], ["Ga", 0.5001, 0.3319, 0.0569], ["Ga", 0.6688, 0.6691, 0.0559], ["Ga", 0.8343, 0.0007, 0.0553], ["Ga", 0.667, 0.1661, 0.0556], ["Ga", 0.8334, 0.4998, 0.0551], ["Ga", 0.0001, 0.8336, 0.0554], ["Ga", 0.9999, 0.3334, 0.0554], ["N", 0.0, 0.5, 0.0691], ["N", 0.1667, 0.8333, 0.0691], ["N", 0.0, 0.0, 0.0691], ["N", 0.1667, 0.3333, 0.0691], ["N", 0.3333, 0.6667, 0.0691], ["N", 0.3333, 0.1667, 0.0691], ["N", 0.5, 0.5, 0.0691], ["N", 0.6667, 0.8333, 0.0691], ["N", 0.5, 0.0, 0.0691], ["N", 0.6667, 0.3333, 0.0691], ["N", 0.8333, 0.6667, 0.0691], ["N", 0.8333, 0.1667, 0.0691], ["Ga", 0.0, 0.5, 0.1109], ["Ga", 0.1667, 0.8333, 0.1109], ["Ga", 0.0, 0.0, 0.1109], ["Ga", 0.1667, 0.3333, 0.1109], ["Ga", 0.3333, 0.6667, 0.1109], ["Ga", 0.3333, 0.1667, 0.1109], ["Ga", 0.5, 0.5, 0.1109], ["Ga", 0.6667, 0.8333, 0.1109], ["Ga", 0.5, 0.0, 0.1109], ["Ga", 0.6667, 0.3333, 0.1109], ["Ga", 0.8333, 0.6667, 0.1109], ["Ga", 0.8333, 0.1667, 0.1109], ["N", 0.1667, 0.6667, 0.1246], ["N", 0.3333, 1.0, 0.1246], ["N", 0.1667, 0.1667, 0.1246], ["N", 0.3333, 0.5, 0.1246], ["N", 0.5, 0.8333, 0.1246], ["N", 0.5, 0.3333, 0.1246], ["N", 0.6667, 0.6667, 0.1246], ["N", 0.8333, 1.0, 0.1246], ["N", 0.6667, 0.1667, 0.1246], ["N", 0.8333, 0.5, 0.1246], ["N", 0.0, 0.8333, 0.1246], ["N", 1.0, 0.3333, 0.1246], ["Ga", 0.1667, 0.6667, 0.1664], ["Ga", 0.3333, 1.0, 0.1664], ["Ga", 0.1667, 0.1667, 0.1664], ["Ga", 0.3333, 0.5, 0.1664], ["Ga", 0.5, 0.8333, 0.1664], ["Ga", 0.5, 0.3333, 0.1664], ["Ga", 0.6667, 0.6667, 0.1664], ["Ga", 0.8333, 1.0, 0.1664], ["Ga", 0.6667, 0.1667, 0.1664], ["Ga", 0.8333, 0.5, 0.1664], ["Ga", 0.0, 0.8333, 0.1664], ["Ga", 1.0, 0.3333, 0.1664], ["N", 0.0, 0.5, 0.1801], ["N", 0.1667, 0.8333, 0.1801], ["N", 0.0, 0.0, 0.1801], ["N", 0.1667, 0.3333, 0.1801], ["N", 0.3333, 0.6667, 0.1801], ["N", 0.3333, 0.1667, 0.1801], ["N", 0.5, 0.5, 0.1801], ["N", 0.6667, 0.8333, 0.1801], ["N", 0.5, 0.0, 0.1801], ["N", 0.6667, 0.3333, 0.1801], ["N", 0.8333, 0.6667, 0.1801], ["N", 0.8333, 0.1667, 0.1801], ["Ga", 0.0, 0.5, 0.2219], ["Ga", 0.1667, 0.8333, 0.2219], ["Ga", 0.0, 0.0, 0.2219], ["Ga", 0.1667, 0.3333, 0.2219], ["Ga", 0.3333, 0.6667, 0.2219], ["Ga", 0.3333, 0.1667, 0.2219], ["Ga", 0.5, 0.5, 0.2219], ["Ga", 0.6667, 0.8333, 0.2219], ["Ga", 0.5, 0.0, 0.2219], ["Ga", 0.6667, 0.3333, 0.2219], ["Ga", 0.8333, 0.6667, 0.2219], ["Ga", 0.8333, 0.1667, 0.2219], ["N", 0.1667, 0.6667, 0.2355], ["N", 0.3333, 1.0, 0.2355], ["N", 0.1667, 0.1667, 0.2355], ["N", 0.3333, 0.5, 0.2355], ["N", 0.5, 0.8333, 0.2355], ["N", 0.5, 0.3333, 0.2355], ["N", 0.6667, 0.6667, 0.2355], ["N", 0.8333, 1.0, 0.2355], ["N", 0.6667, 0.1667, 0.2355], ["N", 0.8333, 0.5, 0.2355], ["N", 0.0, 0.8333, 0.2355], ["N", 1.0, 0.3333, 0.2355], ["H", 0.3333, 1.0, 0.2573], ["H", 0.1667, 0.1667, 0.2573], ["H", 0.3333, 0.5, 0.2573], ["H", 0.5, 0.8333, 0.2573], ["H", 0.6667, 0.6667, 0.2573], ["H", 0.6667, 0.1667, 0.2573], ["H", 0.8333, 0.5, 0.2573], ["H", 0.0, 0.8333, 0.2573], ["H", 1.0, 0.3333, 0.2573], ["O", 0.8318, 0.2154, 0.6385], ["O", 0.0458, 0.5532, 0.8354], ["O", 0.8882, 0.7356, 0.7515], ["Hf", 0.6775, 0.6572, 0.6605], ["O", 0.5569, 0.3059, 0.9095], ["O", 0.1643, 0.4993, 0.9148], ["Hf", 0.8392, 0.3814, 0.6624], ["Hf", 0.9822, 0.3329, 0.9318], ["O", 0.9844, 0.2916, 0.7597], ["Hf", 0.5785, 0.0792, 0.715], ["Hf", 0.005, 0.8596, 0.661], ["O", 0.6257, 0.3066, 0.9629], ["Hf", 0.8413, 0.0103, 0.9368], ["Hf", 0.9254, 0.9695, 0.8275], ["O", 0.1503, 0.3087, 0.9602], ["O", 0.7566, 0.8656, 0.855], ["O", 0.4323, 0.1167, 0.8594], ["Hf", 0.5084, 0.8674, 0.9327], ["Hf", 0.8026, 0.6001, 0.7203], ["Hf", 0.1451, 0.285, 0.8308], ["O", 0.4652, 0.9501, 0.6385], ["O", 0.0036, 0.3442, 0.6875], ["O", 0.2569, 0.4769, 0.8562], ["Ca", 0.7556, 0.4675, 0.9288], ["O", 0.7442, 0.1548, 0.742], ["Hf", 0.6918, 0.7569, 0.8909], ["O", 0.8283, 0.6631, 0.96], ["O", 0.3011, 0.5949, 0.6928], ["O", 0.3471, 0.3061, 0.832], ["O", 0.5016, 0.6858, 0.9151], ["O", 0.6699, 0.3475, 0.6392], ["Hf", 0.3188, 0.9364, 0.8826], ["O", 0.8468, 0.7684, 0.6891], ["Ca", 0.6127, 0.3619, 0.7736], ["O", 0.2863, 0.3451, 0.743], ["O", 0.9348, 0.8049, 0.8183], ["O", 0.3576, 0.8125, 0.8553], ["O", 0.6535, 0.4927, 0.6852], ["O", 0.4779, 0.895, 0.7395], ["O", 0.0222, 0.5061, 0.639], ["O", 0.5189, 0.4926, 0.6379], ["O", 0.1275, 0.8014, 0.9609], ["O", 0.6855, 0.9399, 0.9085], ["O", 0.4915, 0.005, 0.9614], ["O", 0.7277, 0.1633, 0.8523], ["Hf", 0.3446, 0.5161, 0.8952], ["Hf", 0.907, 0.3688, 0.7261], ["Ca", 0.9483, 0.6767, 0.8604], ["O", 0.3697, 0.614, 0.7463], ["O", 0.314, 0.3416, 0.91], ["O", 0.0068, 0.1762, 0.9162], ["Hf", 0.2646, 0.6538, 0.8269], ["O", 0.1566, 0.8486, 0.6375], ["Ca", 0.2922, 0.1458, 0.7226], ["O", 0.5569, 0.6843, 0.6895], ["O", 0.0452, 0.6977, 0.9094], ["O", 0.7605, 0.4193, 0.8596], ["O", 0.8952, 0.9017, 0.9105], ["O", 0.2892, 0.0164, 0.7991], ["O", 0.1116, 0.1177, 0.8054], ["O", 0.0047, 0.4924, 0.9601], ["Hf", 0.2857, 0.7288, 0.7266], ["Hf", 0.1867, 0.1802, 0.9323], ["O", 0.7942, 0.656, 0.9015], ["O", 0.1069, 0.5414, 0.7392], ["Hf", 0.1912, 0.4347, 0.7611], ["O", 0.0021, 0.9891, 0.9595], ["O", 0.2356, 0.4601, 0.8024], ["O", 0.167, 0.9798, 0.6862], ["O", 0.3596, 0.1611, 0.6376], ["Ca", 0.0681, 0.7869, 0.7811], ["O", 0.6435, 0.8087, 0.6397], ["Hf", 0.7951, 0.1472, 0.783], ["O", 0.4632, 0.1486, 0.6884], ["Hf", 0.4669, 0.1571, 0.938], ["O", 0.2717, 0.761, 0.7935], ["O", 0.518, 0.0477, 0.9071], ["O", 0.3437, 0.8477, 0.6888], ["Hf", 0.4025, 0.9626, 0.7737], ["O", 0.2257, 0.8545, 0.7449], ["O", 0.16, 0.9097, 0.8586], ["Ca", 0.5936, 0.9272, 0.8359], ["O", 0.1806, 0.34, 0.6386], ["O", 0.4736, 0.1405, 0.748], ["O", 0.4683, 0.693, 0.8202], ["O", 0.6073, 0.5494, 0.7394], ["O", 0.7731, 0.3148, 0.797], ["Hf", 0.4728, 0.5201, 0.8295], ["O", 0.5342, 0.5759, 0.8699], ["Hf", 0.4779, 0.7936, 0.667], ["Hf", 0.3284, 0.9864, 0.6619], ["O", 0.6685, 0.8726, 0.9618], ["O", 0.6118, 0.5307, 0.8034], ["O", 0.7419, 0.2567, 0.6953], ["O", 0.8514, 0.175, 0.9609], ["O", 0.3704, 0.3462, 0.6918], ["O", 0.3437, 0.7069, 0.9615], ["Hf", 0.2561, 0.0892, 0.8341], ["O", 0.2625, 0.0475, 0.9164], ["O", 0.9508, 0.2384, 0.8201], ["O", 0.6286, 0.9702, 0.6872], ["O", 0.9176, 0.533, 0.6951], ["O", 0.8483, 0.6881, 0.6368], ["Hf", 0.8649, 0.3586, 0.8337], ["O", 0.7974, 0.9697, 0.7966], ["O", 0.328, 0.1892, 0.9631], ["O", 0.9734, 0.9961, 0.6408], ["O", 0.5861, 0.0313, 0.7943], ["O", 0.823, 0.314, 0.9095], ["O", 0.0854, 0.1154, 0.8565], ["Ca", 0.8508, 0.0845, 0.6697], ["Hf", 0.6382, 0.2316, 0.8795], ["Hf", 0.4375, 0.5173, 0.7177], ["O", 0.7943, 0.443, 0.7442], ["Hf", 0.1686, 0.6655, 0.9372], ["O", 0.3243, 0.798, 0.9121], ["Hf", 0.4933, 0.326, 0.6638], ["Hf", 0.1666, 0.4769, 0.6612], ["O", 0.3282, 0.6522, 0.6383], ["Hf", 0.9659, 0.7948, 0.9323], ["Ca", 0.7136, 0.728, 0.777]]}, "structure_after_r2scan": {"lattice_angstrom": [[9.567, 5.524, 0.0], [-9.567, 5.524, 0.0], [0.0, 0.0, 46.825]], "sites_fractional": [["Ga", 0.0057, 0.5011, 0.599], ["Ga", 0.1661, 0.8341, 0.5979], ["Ga", 0.997, 0.0026, 0.6006], ["Ga", 0.1698, 0.333, 0.5996], ["Ga", 0.3349, 0.666, 0.599], ["Ga", 0.3355, 0.1647, 0.5984], ["Ga", 0.501, 0.4988, 0.5984], ["Ga", 0.6651, 0.8315, 0.5996], ["Ga", 0.4984, 0.994, 0.5997], ["Ga", 0.666, 0.3322, 0.5989], ["Ga", 0.8374, 0.6683, 0.5973], ["Ga", 0.8337, 0.1747, 0.6006], ["N", 0.1688, 0.6686, 0.5854], ["N", 0.3346, 0.9983, 0.585], ["N", 0.1669, 0.1645, 0.5864], ["N", 0.3357, 0.4998, 0.5852], ["N", 0.5008, 0.8308, 0.585], ["N", 0.5006, 0.3326, 0.5849], ["N", 0.6685, 0.6668, 0.5852], ["N", 0.831, 0.0033, 0.5871], ["N", 0.6629, 0.164, 0.586], ["N", 0.8366, 0.4993, 0.5858], ["N", 0.0013, 0.8386, 0.585], ["N", 0.0035, 0.3344, 0.5853], ["Ga", 0.1671, 0.6668, 0.5438], ["Ga", 0.334, 0.9999, 0.5437], ["Ga", 0.1665, 0.1663, 0.5443], ["Ga", 0.3335, 0.4999, 0.5439], ["Ga", 0.5002, 0.8331, 0.5438], ["Ga", 0.5002, 0.3333, 0.5436], ["Ga", 0.6665, 0.6669, 0.5437], ["Ga", 0.8329, 0.0007, 0.5447], ["Ga", 0.666, 0.1658, 0.5442], ["Ga", 0.8339, 0.4996, 0.5439], ["Ga", 0.0005, 0.8348, 0.5436], ["Ga", 0.0005, 0.3332, 0.544], ["N", 0.0, 0.5, 0.5301], ["N", 0.1667, 0.8333, 0.5301], ["N", 0.0, 0.0, 0.5301], ["N", 0.1667, 0.3333, 0.5301], ["N", 0.3333, 0.6667, 0.5301], ["N", 0.3333, 0.1667, 0.5301], ["N", 0.5, 0.5, 0.5301], ["N", 0.6667, 0.8333, 0.5301], ["N", 0.5, 0.0, 0.5301], ["N", 0.6667, 0.3333, 0.5301], ["N", 0.8333, 0.6667, 0.5301], ["N", 0.8333, 0.1667, 0.5301], ["Ga", 0.0, 0.5, 0.4883], ["Ga", 0.1667, 0.8333, 0.4883], ["Ga", 0.0, 0.0, 0.4883], ["Ga", 0.1667, 0.3333, 0.4883], ["Ga", 0.3333, 0.6667, 0.4883], ["Ga", 0.3333, 0.1667, 0.4883], ["Ga", 0.5, 0.5, 0.4883], ["Ga", 0.6667, 0.8333, 0.4883], ["Ga", 0.5, 0.0, 0.4883], ["Ga", 0.6667, 0.3333, 0.4883], ["Ga", 0.8333, 0.6667, 0.4883], ["Ga", 0.8333, 0.1667, 0.4883], ["N", 0.1667, 0.6667, 0.4746], ["N", 0.3333, 1.0, 0.4746], ["N", 0.1667, 0.1667, 0.4746], ["N", 0.3333, 0.5, 0.4746], ["N", 0.5, 0.8333, 0.4746], ["N", 0.5, 0.3333, 0.4746], ["N", 0.6667, 0.6667, 0.4746], ["N", 0.8333, 1.0, 0.4746], ["N", 0.6667, 0.1667, 0.4746], ["N", 0.8333, 0.5, 0.4746], ["N", 0.0, 0.8333, 0.4746], ["N", 1.0, 0.3333, 0.4746], ["Ga", 0.1667, 0.6667, 0.4328], ["Ga", 0.3333, 1.0, 0.4328], ["Ga", 0.1667, 0.1667, 0.4328], ["Ga", 0.3333, 0.5, 0.4328], ["Ga", 0.5, 0.8333, 0.4328], ["Ga", 0.5, 0.3333, 0.4328], ["Ga", 0.6667, 0.6667, 0.4328], ["Ga", 0.8333, 1.0, 0.4328], ["Ga", 0.6667, 0.1667, 0.4328], ["Ga", 0.8333, 0.5, 0.4328], ["Ga", 0.0, 0.8333, 0.4328], ["Ga", 1.0, 0.3333, 0.4328], ["N", 0.0, 0.5, 0.4191], ["N", 0.1667, 0.8333, 0.4191], ["N", 0.0, 0.0, 0.4191], ["N", 0.1667, 0.3333, 0.4191], ["N", 0.3333, 0.6667, 0.4191], ["N", 0.3333, 0.1667, 0.4191], ["N", 0.5, 0.5, 0.4191], ["N", 0.6667, 0.8333, 0.4191], ["N", 0.5, 0.0, 0.4191], ["N", 0.6667, 0.3333, 0.4191], ["N", 0.8333, 0.6667, 0.4191], ["N", 0.8333, 0.1667, 0.4191], ["Ga", 0.0, 0.5, 0.3773], ["Ga", 0.1667, 0.8333, 0.3773], ["Ga", 0.0, 0.0, 0.3773], ["Ga", 0.1667, 0.3333, 0.3773], ["Ga", 0.3333, 0.6667, 0.3773], ["Ga", 0.3333, 0.1667, 0.3773], ["Ga", 0.5, 0.5, 0.3773], ["Ga", 0.6667, 0.8333, 0.3773], ["Ga", 0.5, 0.0, 0.3773], ["Ga", 0.6667, 0.3333, 0.3773], ["Ga", 0.8333, 0.6667, 0.3773], ["Ga", 0.8333, 0.1667, 0.3773], ["N", 0.1667, 0.6667, 0.3637], ["N", 0.3333, 1.0, 0.3637], ["N", 0.1667, 0.1667, 0.3637], ["N", 0.3333, 0.5, 0.3637], ["N", 0.5, 0.8333, 0.3637], ["N", 0.5, 0.3333, 0.3637], ["N", 0.6667, 0.6667, 0.3637], ["N", 0.8333, 1.0, 0.3637], ["N", 0.6667, 0.1667, 0.3637], ["N", 0.8333, 0.5, 0.3637], ["N", 0.0, 0.8333, 0.3637], ["N", 1.0, 0.3333, 0.3637], ["H", 0.3333, 1.0, 0.3419], ["H", 0.1667, 0.1667, 0.3419], ["H", 0.3333, 0.5, 0.3419], ["H", 0.5, 0.8333, 0.3419], ["H", 0.6667, 0.6667, 0.3419], ["H", 0.6667, 0.1667, 0.3419], ["H", 0.8333, 0.5, 0.3419], ["H", 0.0, 0.8333, 0.3419], ["H", 1.0, 0.3333, 0.3419], ["Ga", 0.9991, 0.4988, 0.9997], ["Ga", 0.1627, 0.8317, 0.9992], ["Ga", 0.0013, 0.9989, 0.9995], ["Ga", 0.1629, 0.3293, 0.9983], ["Ga", 0.3351, 0.6727, 0.9997], ["Ga", 0.3301, 0.1687, 0.0013], ["Ga", 0.4989, 0.4999, 0.0066], ["Ga", 0.666, 0.8389, 0.9999], ["Ga", 0.499, 0.0004, 0.0002], ["Ga", 0.6635, 0.3293, 0.0], ["Ga", 0.8336, 0.6656, 0.9988], ["Ga", 0.8341, 0.1681, 0.9998], ["N", 0.1653, 0.6663, 0.0136], ["N", 0.3302, 0.9997, 0.0132], ["N", 0.1636, 0.1658, 0.0142], ["N", 0.3309, 0.5008, 0.0125], ["N", 0.5002, 0.8353, 0.0145], ["N", 0.4988, 0.3337, 0.015], ["N", 0.6669, 0.6693, 0.0127], ["N", 0.8359, 0.0014, 0.0135], ["N", 0.667, 0.1652, 0.014], ["N", 0.8314, 0.4984, 0.013], ["N", 0.9972, 0.8318, 0.0137], ["N", 0.0006, 0.3344, 0.0137], ["Ga", 0.1661, 0.6667, 0.0551], ["Ga", 0.3326, 0.9992, 0.0551], ["Ga", 0.1656, 0.1663, 0.0554], ["Ga", 0.3307, 0.4999, 0.0555], ["Ga", 0.5001, 0.8339, 0.0556], ["Ga", 0.5001, 0.3319, 0.0565], ["Ga", 0.6689, 0.6691, 0.0556], ["Ga", 0.8345, 0.0009, 0.0551], ["Ga", 0.6671, 0.1661, 0.0553], ["Ga", 0.8335, 0.4999, 0.0549], ["Ga", 0.0001, 0.8336, 0.0551], ["Ga", 0.9999, 0.3335, 0.0551], ["N", 0.0, 0.5, 0.0691], ["N", 0.1667, 0.8333, 0.0691], ["N", 0.0, 0.0, 0.0691], ["N", 0.1667, 0.3333, 0.0691], ["N", 0.3333, 0.6667, 0.0691], ["N", 0.3333, 0.1667, 0.0691], ["N", 0.5, 0.5, 0.0691], ["N", 0.6667, 0.8333, 0.0691], ["N", 0.5, 0.0, 0.0691], ["N", 0.6667, 0.3333, 0.0691], ["N", 0.8333, 0.6667, 0.0691], ["N", 0.8333, 0.1667, 0.0691], ["Ga", 0.0, 0.5, 0.1109], ["Ga", 0.1667, 0.8333, 0.1109], ["Ga", 0.0, 0.0, 0.1109], ["Ga", 0.1667, 0.3333, 0.1109], ["Ga", 0.3333, 0.6667, 0.1109], ["Ga", 0.3333, 0.1667, 0.1109], ["Ga", 0.5, 0.5, 0.1109], ["Ga", 0.6667, 0.8333, 0.1109], ["Ga", 0.5, 0.0, 0.1109], ["Ga", 0.6667, 0.3333, 0.1109], ["Ga", 0.8333, 0.6667, 0.1109], ["Ga", 0.8333, 0.1667, 0.1109], ["N", 0.1667, 0.6667, 0.1246], ["N", 0.3333, 1.0, 0.1246], ["N", 0.1667, 0.1667, 0.1246], ["N", 0.3333, 0.5, 0.1246], ["N", 0.5, 0.8333, 0.1246], ["N", 0.5, 0.3333, 0.1246], ["N", 0.6667, 0.6667, 0.1246], ["N", 0.8333, 1.0, 0.1246], ["N", 0.6667, 0.1667, 0.1246], ["N", 0.8333, 0.5, 0.1246], ["N", 0.0, 0.8333, 0.1246], ["N", 1.0, 0.3333, 0.1246], ["Ga", 0.1667, 0.6667, 0.1664], ["Ga", 0.3333, 1.0, 0.1664], ["Ga", 0.1667, 0.1667, 0.1664], ["Ga", 0.3333, 0.5, 0.1664], ["Ga", 0.5, 0.8333, 0.1664], ["Ga", 0.5, 0.3333, 0.1664], ["Ga", 0.6667, 0.6667, 0.1664], ["Ga", 0.8333, 1.0, 0.1664], ["Ga", 0.6667, 0.1667, 0.1664], ["Ga", 0.8333, 0.5, 0.1664], ["Ga", 0.0, 0.8333, 0.1664], ["Ga", 1.0, 0.3333, 0.1664], ["N", 0.0, 0.5, 0.1801], ["N", 0.1667, 0.8333, 0.1801], ["N", 0.0, 0.0, 0.1801], ["N", 0.1667, 0.3333, 0.1801], ["N", 0.3333, 0.6667, 0.1801], ["N", 0.3333, 0.1667, 0.1801], ["N", 0.5, 0.5, 0.1801], ["N", 0.6667, 0.8333, 0.1801], ["N", 0.5, 0.0, 0.1801], ["N", 0.6667, 0.3333, 0.1801], ["N", 0.8333, 0.6667, 0.1801], ["N", 0.8333, 0.1667, 0.1801], ["Ga", 0.0, 0.5, 0.2219], ["Ga", 0.1667, 0.8333, 0.2219], ["Ga", 0.0, 0.0, 0.2219], ["Ga", 0.1667, 0.3333, 0.2219], ["Ga", 0.3333, 0.6667, 0.2219], ["Ga", 0.3333, 0.1667, 0.2219], ["Ga", 0.5, 0.5, 0.2219], ["Ga", 0.6667, 0.8333, 0.2219], ["Ga", 0.5, 0.0, 0.2219], ["Ga", 0.6667, 0.3333, 0.2219], ["Ga", 0.8333, 0.6667, 0.2219], ["Ga", 0.8333, 0.1667, 0.2219], ["N", 0.1667, 0.6667, 0.2355], ["N", 0.3333, 1.0, 0.2355], ["N", 0.1667, 0.1667, 0.2355], ["N", 0.3333, 0.5, 0.2355], ["N", 0.5, 0.8333, 0.2355], ["N", 0.5, 0.3333, 0.2355], ["N", 0.6667, 0.6667, 0.2355], ["N", 0.8333, 1.0, 0.2355], ["N", 0.6667, 0.1667, 0.2355], ["N", 0.8333, 0.5, 0.2355], ["N", 0.0, 0.8333, 0.2355], ["N", 1.0, 0.3333, 0.2355], ["H", 0.3333, 1.0, 0.2573], ["H", 0.1667, 0.1667, 0.2573], ["H", 0.3333, 0.5, 0.2573], ["H", 0.5, 0.8333, 0.2573], ["H", 0.6667, 0.6667, 0.2573], ["H", 0.6667, 0.1667, 0.2573], ["H", 0.8333, 0.5, 0.2573], ["H", 0.0, 0.8333, 0.2573], ["H", 1.0, 0.3333, 0.2573], ["O", 0.8356, 0.2178, 0.6384], ["O", 0.0484, 0.5545, 0.8341], ["O", 0.8946, 0.7312, 0.7515], ["Hf", 0.6819, 0.6559, 0.6607], ["O", 0.5595, 0.3048, 0.9089], ["O", 0.1661, 0.4997, 0.9147], ["Hf", 0.8406, 0.3842, 0.6626], ["Hf", 0.9848, 0.3334, 0.9316], ["O", 0.9915, 0.2896, 0.7596], ["Hf", 0.5852, 0.0793, 0.7152], ["Hf", 0.0088, 0.8632, 0.6613], ["O", 0.6273, 0.3063, 0.9625], ["Hf", 0.8424, 0.0096, 0.9362], ["Hf", 0.928, 0.9669, 0.8279], ["O", 0.152, 0.3084, 0.96], ["O", 0.7577, 0.861, 0.8548], ["O", 0.4358, 0.1148, 0.8587], ["Hf", 0.5103, 0.8672, 0.9323], ["Hf", 0.8077, 0.5976, 0.7203], ["Hf", 0.1466, 0.2827, 0.8325], ["O", 0.4665, 0.9482, 0.6382], ["O", 0.0096, 0.3433, 0.6876], ["O", 0.2541, 0.4766, 0.8568], ["Ca", 0.7575, 0.4664, 0.9283], ["O", 0.7521, 0.1522, 0.7417], ["Hf", 0.6917, 0.754, 0.8908], ["O", 0.8289, 0.6618, 0.9597], ["O", 0.3066, 0.5953, 0.6929], ["O", 0.348, 0.3038, 0.8331], ["O", 0.5034, 0.6842, 0.9154], ["O", 0.6733, 0.3469, 0.6384], ["Hf", 0.3197, 0.9358, 0.8824], ["O", 0.8508, 0.7666, 0.6892], ["Ca", 0.6164, 0.3598, 0.7733], ["O", 0.2885, 0.3441, 0.7428], ["O", 0.9323, 0.8008, 0.8171], ["O", 0.3598, 0.8136, 0.8548], ["O", 0.6654, 0.4893, 0.6837], ["O", 0.4819, 0.8937, 0.7393], ["O", 0.0243, 0.5057, 0.639], ["O", 0.5234, 0.4911, 0.6377], ["O", 0.1288, 0.8018, 0.9606], ["O", 0.6866, 0.9387, 0.908], ["O", 0.4918, 0.0042, 0.9611], ["O", 0.7316, 0.1634, 0.8516], ["Hf", 0.3469, 0.5159, 0.8953], ["Hf", 0.9145, 0.3677, 0.7264], ["Ca", 0.9487, 0.674, 0.8599], ["O", 0.3734, 0.6131, 0.7467], ["O", 0.3153, 0.3407, 0.9096], ["O", 0.0074, 0.1757, 0.9159], ["Hf", 0.2688, 0.6547, 0.8271], ["O", 0.1588, 0.8515, 0.6373], ["Ca", 0.2974, 0.1465, 0.7228], ["O", 0.5606, 0.6815, 0.6893], ["O", 0.05, 0.7011, 0.9086], ["O", 0.7624, 0.4182, 0.859], ["O", 0.8959, 0.9002, 0.9102], ["O", 0.2959, 0.0186, 0.7987], ["O", 0.1145, 0.1153, 0.8061], ["O", 0.0063, 0.4931, 0.9597], ["Hf", 0.2893, 0.7282, 0.7269], ["Hf", 0.1875, 0.1792, 0.9317], ["O", 0.7956, 0.6543, 0.901], ["O", 0.111, 0.54, 0.7395], ["Hf", 0.1975, 0.4347, 0.762], ["O", 0.0024, 0.988, 0.9592], ["O", 0.2504, 0.458, 0.8031], ["O", 0.1717, 0.9832, 0.686], ["O", 0.3649, 0.1607, 0.6374], ["Ca", 0.0746, 0.7856, 0.7811], ["O", 0.6421, 0.8021, 0.6391], ["Hf", 0.8018, 0.1473, 0.7829], ["O", 0.469, 0.1479, 0.6882], ["Hf", 0.4688, 0.1566, 0.9375], ["O", 0.2756, 0.7585, 0.793], ["O", 0.5198, 0.0471, 0.9068], ["O", 0.3442, 0.8442, 0.6885], ["Hf", 0.4086, 0.9624, 0.7737], ["O", 0.2306, 0.8561, 0.7446], ["O", 0.1622, 0.9085, 0.8577], ["Ca", 0.5976, 0.9264, 0.8356], ["O", 0.1832, 0.342, 0.6383], ["O", 0.4797, 0.1395, 0.7476], ["O", 0.4715, 0.6944, 0.8203], ["O", 0.6132, 0.5495, 0.7385], ["O", 0.7783, 0.3152, 0.7965], ["Hf", 0.4698, 0.5174, 0.8286], ["O", 0.5322, 0.5764, 0.8694], ["Hf", 0.4809, 0.7911, 0.6673], ["Hf", 0.3318, 0.9851, 0.6623], ["O", 0.6698, 0.8724, 0.9615], ["O", 0.6083, 0.5264, 0.8027], ["O", 0.7495, 0.2528, 0.6947], ["O", 0.8528, 0.1747, 0.9605], ["O", 0.3785, 0.3489, 0.6919], ["O", 0.3443, 0.7069, 0.9613], ["Hf", 0.2601, 0.0888, 0.8337], ["O", 0.2633, 0.0468, 0.9158], ["O", 0.957, 0.2419, 0.8195], ["O", 0.6314, 0.9689, 0.6868], ["O", 0.9259, 0.5333, 0.6951], ["O", 0.8528, 0.692, 0.6364], ["Hf", 0.8688, 0.3591, 0.8331], ["O", 0.8044, 0.97, 0.7966], ["O", 0.3295, 0.189, 0.9625], ["O", 0.9751, 0.9975, 0.6408], ["O", 0.5926, 0.0306, 0.7938], ["O", 0.8268, 0.3143, 0.909], ["O", 0.0844, 0.1129, 0.8572], ["Ca", 0.8575, 0.096, 0.6715], ["Hf", 0.6403, 0.2306, 0.8787], ["Hf", 0.4406, 0.5181, 0.7182], ["O", 0.7943, 0.4361, 0.7432], ["Hf", 0.171, 0.6664, 0.9367], ["O", 0.3269, 0.7966, 0.9115], ["Hf", 0.4976, 0.3245, 0.664], ["Hf", 0.1697, 0.4777, 0.6615], ["O", 0.3292, 0.6518, 0.6382], ["Hf", 0.9673, 0.794, 0.932], ["Ca", 0.7254, 0.7286, 0.7781]]}, "definitions": "The barrier for holes is the channel's valence edge less the insulator's, and that for electrons is the insulator's conduction edge less the channel's. By our own rule, the glass's valence edge passes over one filled level for every 20 anions, which in oxides usually puts it 0.2 to 0.7 eV under the highest, and with nitrogen can put it further. Its conduction edge passes over up to as many empty levels that are spread over fewer than ten atoms.", "notes_on_the_results": {"known_limit": "Against 12 measured cases on GaN and SiC, ten of this method's conduction edges were within about 0.8 eV, as often high as low. MgO's was about 3 eV too low, and that of an oxide of Al and Ti 1.5 eV too high. So a change in the barrier for electrons between insulators was no better than predicting none. "}, "run_times": ["r²SCAN and HSE06 on the channel's crystal (4 atoms): 11 s on 16 vCPUs (Intel Xeon).", "melt, quench and vibrations of the glass with PET-MAD, 6 runs (98 atoms): 2,226 to 2,984 s each on 4 vCPUs (AMD EPYC).", "r²SCAN relaxation of the glass in the DFT code, 6 runs (98 atoms): 132 to 1,008 s each on 16 vCPUs (AMD EPYC, Intel Xeon).", "levels of the glass in the DFT code, once with HSE06 and twice with dielectric-dependent PBE0, 6 runs (98 atoms): 414 to 530 s each on 16 vCPUs (AMD EPYC).", "melt and quench of the insulator on the channel with PET-MAD, 10 runs (289 atoms): 1,021 to 2,024 s each on 16 vCPUs (AMD EPYC, Intel Xeon).", "r²SCAN relaxation of the stack in the DFT code, 10 runs (379 atoms): 470 to 674 s each on 16 vCPUs (AMD EPYC, Intel Xeon)."]}